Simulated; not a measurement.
{"formula": "SrCa3Zn2", "space_group": "P4mm", "property": "plasma frequency and Fermi velocity", "method": {"name": "r²SCAN", "program": "The DFT code and BoltzTraP2 26.3.1", "known_error": "In our tests on 28 metals, its plasma frequencies missed the measured ones by 13% in the median and were mostly too high, most of all in the magnets Fe and FeSn, at 1.7 and 2.6 times the measured."}, "notes": ["BoltzTraP2 interpolated the bands from 676 irreducible k-points. The sums over the Fermi surface are at 300 K, without spin–orbit coupling. The plasma frequency is Drude's, unscreened. All electrons are taken to have one mean free path λ, which isn't calculated. Correlations that make electrons heavier are left out."], "structure": {"cell": {"a": 3.774, "c": 13.443}, "sites": [["Sr", "1a", 0, 0, 0], ["Ca", "1a", 0, 0, 0.2724], ["Ca", "1b", 0.5, 0.5, 0.4947], ["Ca", "1b", 0.5, 0.5, 0.7551], ["Zn", "1a", 0, 0, 0.625], ["Zn", "1b", 0.5, 0.5, 0.1479]], "relaxed_in": "r²SCAN", "starting_structure": "a calculated one from the Open Quantum Materials Database"}, "values": {"plasma_frequency_eV": 4.05, "rms_fermi_velocity_1e5_m_per_s": 5.06, "resistivity_times_mean_free_path_1e-16_ohm_m2": 17.4, "lowest_plasma_frequency_eV": 3.88, "highest_plasma_frequency_eV": 4.13, "resistivity_times_mean_free_path_along_best_axis_1e-16_ohm_m2": 16.7, "resistivity_times_mean_free_path_along_worst_axis_1e-16_ohm_m2": 18.9}, "ground_state": {"method": "r²SCAN", "program": "dft", "energy_above_hull_meV_per_atom": 19, "magnetic_order": "none"}, "notes_on_the_results": {"notes": ["The plasma frequency is 4.13 eV in the ab plane and 3.88 along c, with a root mean square of 4.05. On their own k-mesh, these sums have 0.78 states per eV and atom at the Fermi level.", "The resistivity times λ is 16.7 × 10⁻¹⁶ Ω m² in the ab plane and 18.9 along c, with a harmonic mean of 17.4."]}, "run_times": {"this_property": ["r²SCAN single point with band energies, 2 runs (6 atoms, 256 k-points): 17 s (bands at 56 k-points) and 21 s (bands at 126 k-points) on 4 vCPUs (AMD EPYC).", "r²SCAN single point with band energies, 5 runs (6 atoms, 256 k-points): from 9 s (bands at 320 k-points) to 17 s (bands at 676 k-points) on 16 vCPUs (AMD EPYC), summing to 64 s.", "BoltzTraP2, band interpolation and Boltzmann transport, 4 runs (6 atoms, 6 bands): from 8 s (126 irreducible k-points) to 12 s (676 irreducible k-points) on 4 vCPUs (AMD EPYC), summing to 38 s.", "Together these used 22 vCPU-minutes."]}}